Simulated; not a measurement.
{"formula": "YPd4Al8", "space_group": "I4/mmm", "property": "optical response and colour of a metal", "method": {"name": "r²SCAN", "program": "dft", "known_error": "In our tests on 21 metals, its reflectance near 633 nm missed the measured one by 4 percentage points in the median, but by 19 to 28 in copper, TiN and AuAl₂, and in an earlier test by 38 in VN."}, "notes": ["The spectrum is that of independent particles, without local fields or spin–orbit coupling. The free electrons' damping isn't calculated, but taken as 0.1 eV. The transitions between bands are smeared by 0.1 eV, and their lifetimes, which would smooth peaks and dips, are left out.", "A reflectance is a flat surface's at normal incidence, and the colour is that of its mirror reflection in daylight. They and ε are means over polarisations. The film is free-standing and has that mean ε, and the sunlight is AM1.5G. The sphere is far smaller than the wavelength, and a value for a range is a mean over photon energy.", "The lowest plasmon is taken as the first energy at which ε₁ rises through zero with an ε₂ under 2, or under 5 if that zero is sharp. The strongest peak of energy loss can lie far higher. Over 8 eV ε₁ often grazes zero, so the plasmon can be many eV wide, and another zero could have counted. Its energy hasn't been tested against measurement."], "values": {"unscreened_plasma_energy_of_free_electrons_eV": 4.74, "least_unscreened_plasma_energy_over_polarisations_eV": 4.43, "polarisation_of_plasmon_and_onset": "none, as they are those of the mean ε", "lowest_plasmon_eV": 16.52, "interband_onset_eV": null, "reflectance_percent": {"450 nm": 51, "550 nm": 52, "633 nm": 57, "650 nm": 57}, "permittivity_at_633_nm": {"ε1": -3.4, "ε2": 19}, "interband_ε2": {"0.5 eV": 55, "0.75 eV": 30, "1 eV": 32, "1.25 eV": 31, "1.5 eV": 27, "2 eV": 18, "3 eV": 16, "5 eV": 7.7}, "plasmonic_quality_−ε1/ε2_at_633_nm": 0.18, "colour_CIELAB": {"L*": 77, "a*": 4, "b*": 1, "C*": 4}, "sunlight_absorbed_by_an_opaque_piece_percent": 40, "daylight_through_a_10_nm_film_percent": 26, "width_of_hyperbolic_range_eV": 0.0, "absorption_of_a_small_sphere_in_water_um2_per_um3": {"400 to 700 nm": 15, "700 to 1350 nm": 5.0}, "mean_interband_ε2_from_800_to_2500_nm": 33}, "structure": {"cell": {"a": 8.79, "c": 5.393}, "sites": [["Y", "2a", 0, 0, 0], ["Pd", "8f", 0.25, 0.25, 0.25], ["Al", "8i", 0.3484, 0, 0], ["Al", "8j", 0.2789, 0.5, 0]], "relaxed_in": "r²SCAN", "starting_structure": "a calculated one from the Alexandria database"}, "ground_state": {"method": "r²SCAN", "program": "dft", "energy_above_hull_meV_per_atom": 38, "magnetic_order": "none"}, "notes_on_the_results": {"notes": ["The free electrons' plasma energy is 4.74 eV (4.9 across c and 4.4 along c). The mean ε₁ first rises through zero at 2.41 eV, but with an ε₂ of 16 that is too damped to count as a plasmon. The lowest zero that is sharp, or has little loss, is the plasmon at 16.52 eV.", "The mean ε₂ of the transitions between bands is already over 1 at 0.3 eV, the lowest energy that is looked at, so no onset is given. A clear window, in which it stays under 1 just above the plasmon, is looked for only where the plasmon lies under 5 eV.", "The absorption of a small sphere of it in water has no strong, clear peak between 0.5 and 5 eV, but rises to 68 μm² per μm³ by 5 eV. The sphere's plasmon needs ε₁ near −3.5 and a small ε₂.", "From 2.23 eV to 2.86 eV, ε₁ is negative for one polarisation and positive for another, and that is the widest of several such stretches. But to count as hyperbolic it has to be larger in size than ε₂ in both, and no such range is 0.05 eV wide. Within that stretch it comes nearest at 2.33 eV, where ε is −1.7 + 17i across c and 1.3 + 13i along c."]}, "run_times": {"this_property": ["r²SCAN single point with independent-particle optics (13 atoms, 320 k-points, 88 empty bands): 51 min on 4 vCPUs (AMD EPYC)."]}}